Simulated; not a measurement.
{"fragment": "CH3N(CH3)CH2CH", "formula": "C4H9N", "face": "CoSi₂(111)", "about": "Part of a network of reactions for the thermal atomic layer deposition of CoSi2 on itself. The slab was cut from the crystal at rev-vdW-DF2's lattice (a = 5.349 Å), and is 10.7 Å thick, with its lowest 50% of atoms held and Si outermost. In rev-vdW-DF2 it had the lowest surface energy of 18 endings of 9 low-index faces that aren't polar, each in its smallest cell, at chemical potentials midway between those of the film's equilibria with its two neighbouring solids. In rev-vdW-DF2's tests of this slab with Cl, CO and an adatom, a finer k-mesh than the energies' moved an energy of adsorption by up to 0.02 eV (1.6%), a wider cell (where the site was the same) by 0.01 eV (1.2%), and more held layers by 0.09 eV (7.5%), where the percentages are of those energies' mean size.", "method": "Plane-wave PAW DFT. rev-vdW-DF2 made the structures and vibrations, from starts that learned potentials proposed, and r²SCAN+rVV10, optB88-vdW and RPBE are single points on those structures. optB88-vdW is close kin to rev-vdW-DF2, so their agreement shows little, and RPBE has no dispersion, so it binds large fragments too weakly. A star marks what is adsorbed. Each fragment is alone in its cell on a clean face, where a film that grows is crowded and rough. Energies are electronic, with no zero-point energy unless they say so. The slab is Co36Si72, with its lowest 54 atoms held, in a cell of 1.12 nm² by 27.5 Å, with a dipole correction. Its k-mesh is 2×2 shifted for structures and 3×3 shifted for energies, which are extrapolated from a Gaussian smearing of 0.2 eV. Each energy had a search for lower electronic states. rev-vdW-DF2's also tested for a magnet, and the other methods have spin only where it found one. Free molecules and solids were relaxed in rev-vdW-DF2 too, in cells and meshes of their own, and each method has one cutoff for them and the slab. Atoms count as bonded within 1.22 times the sum of their covalent radii plus 0.1 Å, and hollows of different stacking aren't told apart. Wavenumbers are with the slab held still, so by the reduced mass the stretch of a bond to one of its atoms is too low, by up to about half where that atom is much the lighter.", "search": "The learned potential PET-MAD relaxed 112 starts, which were made by docking it at random sites. It then tried 96 changes to the lowest. Another learned potential relaxed 144 more starts. DFT relaxed 2 of the proposed structures.", "known_errors": ["Against 9 binding energies of H, O and small molecules on Ru, Rh and Ir, derived from measurements, the mean absolute error was 0.33 eV (29% of the mean size) in rev-vdW-DF2, 0.49 (43%) in r²SCAN+rVV10, 0.33 (29%) in optB88-vdW and 0.29 (25%) in RPBE. In rev-vdW-DF2, all of them were too strong. RPBE's error is mostly that of NH₃ and two alkanes, which it binds too weakly or not at all. In rev-vdW-DF2, 7 differences between them of over 0.2 eV (0.61 on average) were 25% off, and 100% had the right sign. So rev-vdW-DF2 missed our pass mark (0.2 eV and 25%, with differences under 50% off and 85% right in sign). Trends between faces are barely tested. No measured case had a halogen, a precursor or a large ligand, or was on Mo or a compound.", "A random 75 early fragments were searched again, about three times as hard and from another seed. In rev-vdW-DF2 that found a state over 0.1 eV lower (3% of a mean formation energy) in 6 of them, by at most 0.8 eV. The larger ones among them had had about 50 to 65 starts on PET-MAD, where later ones have 112."], "first_starts_that_became_something_else_on_PET-MAD": {"CH3N(CH3)CHCH2*": 4}, "formation_energy_eV": {"reaction": "4 CH4(g) + NH3(g) → CH3N(CH3)CH2CH* + 5 H2(g)", "rev-vdW-DF2": 2.58, "r²SCAN+rVV10": 2.79, "optB88-vdW": 2.58, "RPBE": 4.52, "range": "1.94 eV, 62% of their mean size (0.21 eV without RPBE)", "signs": "agree"}, "in_rev-vdW-DF2": {"bonded": "C to 1 Co and 1 Si; N to 1 Si", "bonds_to_the_slab_Å": {"C1–Si(s)": [1.86], "C1–Co(s)": [2.08], "N6–Si(s)": [2.02]}, "own_bonds_Å": {"C1–C3": 1.51, "C3–N6": 1.51, "N6–C7": 1.49, "N6–C11": 1.49}, "bader_charge_e": -0.95, "bader_charges_e": {"C1": -0.87, "C3": 0.26, "N6": -1.12, "C7": 0.28, "C11": 0.27}, "work_function_eV": {"clean": 5.15, "with_it": 3.96}, "d_band_centre_of_the_bonded_atoms_when_clean_eV": -1.26, "largest_move_of_a_slab_atom_Å": 0.12, "wavenumbers_cm-1": "99 138 154 217 226 255 266 313 380 419 470 488 625 778 825 906 935 994 1041 1076 1116 1147 1208 1223 1261 1324 1377 1403 1415 1424 1429 1445 1450 2903 2935 2941 2945 2971 3014 3018 3040 3046", "poses_and_their_eV_above_it_on_the_structures_mesh": [["C to 1 Co and 1 Si; N to 1 Si", 0.0], ["C to 1 Co and 1 Si; N to 1 Si", 0.49]], "structure_Å": "C1 0.00 0.00 1.30; H2 0.58 -0.76 1.85; C3 -0.38 1.18 2.16; H4 -0.46 0.92 3.23; H5 -1.35 1.61 1.84; N6 0.60 2.33 2.05; C7 0.09 3.53 2.76; H8 0.78 4.37 2.57; H9 0.04 3.33 3.84; H10 -0.90 3.78 2.37; C11 1.92 1.94 2.62; H12 1.79 1.68 3.68; H13 2.61 2.79 2.52; H14 2.32 1.09 2.07; Co(s) 0.77 0.42 -0.58; Si(s) -1.21 -0.73 0.10; Si(s) 0.75 2.62 0.06"}, "run_times": ["a search for a fragment's poses with the learned potential PET-MAD (122 atoms): 650 s on 16 vCPUs (AMD EPYC).", "relaxations with a learned potential, and not DFT (122 atoms): 20 s on one shared H100.", "rev-vdW-DF2 relaxation of a slab, 3 runs (108 to 122 atoms): 32 to 61 s each on 16 vCPUs (AMD EPYC).", "rev-vdW-DF2 single point on a slab, with a search for lower electronic states, 3 runs (108 to 122 atoms): 19 to 258 s each on 16 vCPUs (AMD EPYC).", "r²SCAN+rVV10 single point on a slab, with a search for lower electronic states, 2 runs (108 to 122 atoms): 115 to 237 s each on 16 vCPUs (AMD EPYC, Intel Xeon).", "optB88-vdW single point on a slab, with a search for lower electronic states, 2 runs (108 to 122 atoms): 45 to 50 s each on 16 vCPUs (AMD EPYC).", "RPBE single point on a slab, with a search for lower electronic states, 2 runs (108 to 122 atoms): 34 to 81 s each on 16 vCPUs (AMD EPYC).", "rev-vdW-DF2 force constants of an adsorbate by finite differences in the DFT code, 3 runs (122 atoms): 408 to 1,014 s each on 16 vCPUs (AMD EPYC, Intel Xeon)."]}